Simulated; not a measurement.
{"material": "amorphous As₃₂Ge₃₀Te₃₈", "nominal_atomic_percent": {"As": 32.0, "Ge": 30.0, "Te": 38.0}, "how_its_cells_were_made": "A learned potential (a NEP) cooled 6 melts of about 100 atoms (starting temperature 1200 K) at 0.7 K/ps, under 0.3 GPa, and another, PET-MAD, annealed them. VASP, in r²SCAN+rVV10 without spin, then relaxed each glass's atoms and volume at 0 K. The melts were cooled under a load, which was chosen to bring six trial glasses near their measured densities. So fast a quench leaves more disorder than a real glass has, and the composition may really crystallise or unmix.", "cell": "Number 1 of 6. One cell's values scatter about the glass's.", "atoms_in_the_cell": {"As": 32, "Ge": 30, "Te": 38}, "structure": {"method": "A learned potential's quench, last relaxed in r²SCAN+rVV10 by our DFT code.", "cubic_cell_side_angstrom": 14.356, "positions_angstrom": {"As": [[10.13, 1.31, 10.63], [12.94, 0.28, 7.64], [4.72, 11.61, 10.21], [7.86, 11.23, 3.76], [9.34, 8.72, 9.55], [11.52, 9.93, 9.44], [2.48, 3.78, 8.88], [7.79, 10.27, 10.65], [11.73, 13.75, 10.49], [0.82, 12.4, 5.8], [5.93, 9.8, 9.04], [3.27, 13.58, 12.2], [12.42, 2.0, 5.97], [9.62, 4.53, 4.99], [11.66, 4.22, 3.56], [0.96, 0.36, 6.83], [3.99, 12.8, 8.14], [4.57, 9.88, 13.04], [9.42, 12.82, 2.65], [8.69, 0.59, 6.42], [3.53, 4.72, 12.54], [0.69, 5.05, 4.02], [4.06, 5.05, 7.47], [8.18, 12.29, 0.53], [3.18, 9.79, 10.96], [13.71, 1.14, 12.04], [4.19, 2.12, 9.55], [7.03, 11.07, 7.2], [2.33, 6.49, 2.77], [6.62, 10.69, 1.67], [2.31, 1.06, 10.83], [12.89, 6.38, 3.94]], "Ge": [[14.21, 3.9, 6.69], [5.26, 3.7, 11.13], [8.54, 9.1, 7.23], [11.54, 10.06, 12.01], [10.66, 3.12, 8.94], [9.42, 9.33, 3.5], [1.97, 14.01, 14.21], [10.12, 2.59, 6.56], [9.18, 0.62, 3.97], [10.71, 12.17, 8.84], [4.44, 5.4, 3.55], [1.72, 13.19, 3.54], [5.64, 1.68, 3.96], [2.58, 5.88, 10.49], [11.47, 6.03, 11.46], [1.89, 1.47, 3.23], [1.91, 13.86, 8.92], [8.05, 0.58, 11.98], [1.7, 11.58, 11.77], [8.26, 12.13, 9.09], [11.18, 7.15, 0.85], [0.68, 7.9, 12.42], [2.46, 7.96, 4.73], [4.71, 6.39, 13.89], [1.99, 4.07, 0.31], [11.48, 2.17, 12.49], [6.12, 7.25, 4.32], [14.24, 9.92, 2.24], [5.14, 12.63, 1.96], [12.29, 4.46, 13.23]], "Te": [[13.55, 12.42, 2.77], [6.46, 1.97, 6.5], [8.24, 3.05, 3.19], [0.19, 12.1, 9.75], [2.63, 10.92, 6.97], [3.34, 1.68, 0.89], [6.9, 14.31, 9.63], [10.39, 12.52, 12.42], [13.44, 7.2, 10.32], [9.69, 5.4, 9.63], [7.17, 6.9, 6.71], [0.01, 3.15, 2.31], [2.11, 6.8, 7.09], [9.93, 7.59, 12.9], [6.41, 7.98, 12.72], [7.38, 3.18, 12.46], [2.71, 11.81, 1.19], [3.4, 3.12, 4.73], [11.79, 0.87, 3.71], [6.4, 14.2, 0.22], [11.7, 12.62, 6.45], [12.34, 5.85, 6.46], [3.2, 8.36, 0.44], [10.45, 4.27, 1.11], [13.73, 6.64, 0.15], [5.27, 6.03, 9.7], [0.39, 3.6, 12.48], [10.29, 1.41, 0.3], [5.63, 4.69, 1.31], [4.75, 13.43, 4.41], [13.27, 3.2, 9.14], [11.36, 9.71, 1.7], [4.63, 9.44, 4.59], [14.04, 10.43, 13.12], [10.7, 9.15, 5.75], [8.11, 7.27, 2.53], [13.74, 14.3, 0.05], [0.27, 9.35, 4.94]]}}, "density": {"method": "The volume that VASP's r²SCAN+rVV10 gave after the learned potential's quench.", "known_error": "It was about 4% under the measured density in 32 chalcogenide glasses and films.", "g_per_cm3": 5.29}, "thermal_conductivity": {"method": "Calculated by the harmonic theory of Allen and Feldman, in r²SCAN+rVV10 without spin, by our plane-wave PAW DFT code. That relaxed the cell's atoms again at its volume, to 0.003 eV/Å, and found its force constants by perturbation theory, at 300 eV and Γ. They were interpolated to 4×4×4 wavevectors. The long-ranged forces of the Born charges are left out in this cell, where the filled and empty levels at that k-point, which may be a defect's, lie within 0.5 eV, and the levels there are smeared by 0.05 eV. A mode's diffusivity sums its couplings to the others by the heat flux, and we gave that sum's delta function a Gaussian's standard deviation of 0.37 meV, which is four spacings of the lower half of the modes. The modes have Bose–Einstein statistics, and the structure is frozen at every temperature. Anharmonicity, the long free paths of sound waves, any electrons' heat and a film's interfaces are left out.", "known_error": "It usually reads low, and it failed its check on changes. For about 35 chalcogenide glasses and films at room temperature, it gave a median of about 0.75 of the measured value, and 0.6 to 1.15 for eight in ten. Most bulk selenides read about 0.7, as did Ge₂Sb₂Te₅, the best-measured film, while one laboratory's films and two Te-rich glasses mostly read high. It followed the changes among bulk Ge–Ga–Se glasses, but among like tellurides it did worse than assuming none. Other temperatures are unchecked, and many such glasses soften or crystallise below 600 K.", "at_300_k_w_per_m_k": 0.157, "along_x_y_and_z_at_300_k_w_per_m_k": [0.154, 0.159, 0.158], "by_temperature_w_per_m_k": {"100 K": 0.144, "150 K": 0.151, "200 K": 0.155, "250 K": 0.156, "300 K": 0.157, "400 K": 0.158, "500 K": 0.158, "600 K": 0.159}}, "run_times": ["r²SCAN+rVV10 relaxation, perturbation theory and Allen–Feldman sums in our DFT code (100 atoms): 1,017 s on 16 vCPUs (AMD EPYC)."]}